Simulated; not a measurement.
{"formula": "GaAl2VO6", "space_group": "R3", "property": "lattice thermal conductivity", "of": {"temperature_K": 300}, "method": {"name": "the phonons' Boltzmann equation with three-phonon, four-phonon and isotope scattering but none by spins, and wave-like tunnelling between branches, on forces from r²SCAN+U", "program": "The DFT code, phono3py 4.13 and FourPhonon 1.3, with our own scripts for the force constants", "known_error": "In our test of r²SCAN near 300 K on 44 crystals that are bonded in three dimensions, it lay typically 13% above single crystals' measured values and 50% above polycrystals', and one in ten was off by a factor of 2. None of those was a metal or a magnet, or held hydrogen."}, "notes": ["Ga and Al are ordered here on sites with like surroundings, over which a real sample may mix them at random. The conductivity is the ordered model's. Scattering by disorder is left out, so the disordered alloy's may be several times lower, above all where it mixes unlike masses.", "The conductivity is a mean over directions, for the perfect lattice as it is at 0 K, whether or not that survives to this temperature.", "The force constants were fitted to the forces in 70 randomly displaced supercells, with Born charges found by perturbation theory with PBEsol+U, on the crystal as relaxed in that, with a U of 2.4 eV on V.", "The strongest bonds set the cubic forces' share, which says little of a loosely held atom.", "The carriers' medians are weighted by the heat that each mode carries, and that of the free path needn't be the product of the other two. These medians follow whichever modes still carry the heat, so more scattering can raise them.", "Branches are counted from the lowest at each wavevector.", "The phonons' mesh has 1,089 wavevectors, and a listed mode's share of the heat is that of all its equivalent wavevectors together. The modes nearest Γ also stand for the longer waves that the mesh misses, so their shares, and those of the lowest frequencies, depend on the mesh.", "Tunnelling between branches is in the conductivity, and is left out of the shares of the heat and of the medians.", "An element's sites are numbered in the order in which the structure lists them.", "The heat capacity and the diffusivity too are the vibrations' alone.", "Wavevectors q are in the reciprocal axes of the conventional cell.", "The remaining notes are on the crystal's structure and ground state.", "In our tests on oxides, the gap in r²SCAN with a U missed measured ones by 0.5 eV on average, and was about as often too wide as too narrow.", "r²SCAN+U can choose the wrong magnetic order, or give one to a crystal that really has none."], "structure": {"cell": {"a": 4.907, "c": 13.226}, "sites": [["Ga", "3a", 0, 0, 0], ["Al", "3a", 0, 0, 0.2067], ["Al", "3a", 0, 0, 0.71], ["V", "3a", 0, 0, 0.5021], ["O", "9b", 0.0366, 0.6849, 0.2761], ["O", "9b", 0.0447, 0.353, 0.7755]], "relaxed_in": "r²SCAN+U (U = 1 eV on V)", "starting_structure": "a calculated one from the Alexandria database"}, "values": {"conductivity_W_per_m_K": 12, "conductivity_by_axis_W_per_m_K": {"a": 11, "b": 11, "c": 13}, "isotopically_pure_conductivity_W_per_m_K": 12, "conductivity_in_100_nm_grains_W_per_m_K": 7.4, "conductivity_by_axis_within_one_100_nm_grain_W_per_m_K": {"a": 7.2, "b": 7.2, "c": 7.6}, "frequency_below_which_heat_is_carried_in_100_nm_grains_cm-1": {"50%": 129, "90%": 353}, "percent_of_heat_by_the_lowest_three_branches_in_100_nm_grains": 81, "lattice_thermal_diffusivity_mm2_per_s": 3.8, "isochoric_heat_capacity_MJ_per_m3_K": 3.13, "heat_carriers": {"median_free_path_nm": 49, "median_speed_km_per_s": 4.8, "median_lifetime_ps": 9.2, "percent_of_heat_capacity_that_carries_half_the_heat": 0.61}, "frequency_below_which_heat_is_carried_cm-1": {"50%": 97, "90%": 235}, "percent_of_heat_by_frequency_cm-1": {"0 to 50": 9, "50 to 100": 43, "100 to 150": 25, "150 to 200": 12, "200 to 250": 2, "250 to 300": 1, "300 to 350": 2, "350 to 400": 2, "over 400": 4}, "percent_of_heat_by_branch": {"1": 22, "2": 36, "3": 31, "4": 1, "5": 1, "6": 2, "7 to 30": 8}, "modes_that_carry_the_most_heat": [{"branch": 3, "at": "q = (1/11, 0, 0)", "equivalent_wavevectors": 6, "frequency_cm-1": 66, "speed_km_per_s": 9.1, "lifetime_ps": 25, "percent_of_heat": 7.3}, {"branch": 3, "at": "q = (0, 0, 1/3)", "equivalent_wavevectors": 2, "frequency_cm-1": 75, "speed_km_per_s": 8.6, "lifetime_ps": 45, "percent_of_heat": 5.4}, {"branch": 2, "at": "q = (1/11, 0, 1/3)", "equivalent_wavevectors": 6, "frequency_cm-1": 59, "speed_km_per_s": 5.2, "lifetime_ps": 48, "percent_of_heat": 4.6}, {"branch": 2, "at": "q = (1/11, 0, 0)", "equivalent_wavevectors": 6, "frequency_cm-1": 36, "speed_km_per_s": 5.1, "lifetime_ps": 43, "percent_of_heat": 3.9}, {"branch": 3, "at": "q = (1/11, 0, 1/3)", "equivalent_wavevectors": 6, "frequency_cm-1": 97, "speed_km_per_s": 8.4, "lifetime_ps": 12, "percent_of_heat": 3.1}, {"branch": 1, "at": "q = (1/11, 0, 0)", "equivalent_wavevectors": 6, "frequency_cm-1": 34, "speed_km_per_s": 4.8, "lifetime_ps": 33, "percent_of_heat": 2.6}, {"branch": 1, "at": "q = (0, 1/11, 1/3)", "equivalent_wavevectors": 6, "frequency_cm-1": 56, "speed_km_per_s": 5.2, "lifetime_ps": 25, "percent_of_heat": 2.5}, {"branch": 2, "at": "q = (0, 1/11, 1/3)", "equivalent_wavevectors": 6, "frequency_cm-1": 58, "speed_km_per_s": 5.0, "lifetime_ps": 28, "percent_of_heat": 2.5}], "heat_capacity_weighted_anharmonic_linewidth_percent_of_frequency": 1.4, "cubic_forces_at_classical_thermal_displacements_percent_of_harmonic": 12, "four_phonon_percent_of_heat_carrying_phonons_scattering": 3, "tunnelling_percent_of_conductivity": 4}, "ground_state": {"method": "r²SCAN+U", "program": "dft", "energy_above_hull_meV_per_atom": 38, "magnetic_order": "antiferromagnetic"}, "notes_on_the_results": {"notes": ["The forces are those of the antiferromagnetic state that was calculated, at 0 K. Its spins or orbitals then have less symmetry than the crystal, so the fit averages the force constants over their domains, and misses the harmonic forces by 1.5%. Heat that the spins carry is left out, and so is their scattering of phonons. That scattering would lower the lattice's part, above all where the spins are disordered. In our test at 300 K, MnF₂, MnO and MnTe, and NiO and Fe₂O₃ with a U, came out at 0.7 to 1.4 times their measured conductivities, but Cr₂O₃ at 3.4 times.", "The conductivity would be 3% higher without four-phonon scattering, and unchanged in the relaxation-time approximation.", "Our own correction for the longest sound waves, which phono3py's mesh samples poorly, gives 15% of the conductivity.", "The grains' walls are taken to scatter every phonon. The conductivity in grains includes 0.49 W/(m K) of tunnelling, which was calculated again with the walls' scattering added to the modes' widths. The values by axis within one grain include tunnelling.", "Tunnelling isn't calculated again for the mean values without four-phonon scattering and with one isotope of each element, but is held at 0.49 W/(m K).", "By the fitted force constants, the lowest optical mode at Γ is 215 cm⁻¹, moving the atoms mostly along c, with 56% of its kinetic energy on Ga, 20% on V and 19% on Al (15% on Al2); and the lowest mode of the waves that double the cell, at q = (1/2, 0, 1/2), is 158 cm⁻¹, moving the atoms mostly along c, with 68% of its kinetic energy on Ga, 16% on O and 15% on Al (14% on Al1). A mode can be low because its atoms are heavy, so these shares needn't show which atom is held most loosely.", "A separate calculation of its harmonic spectrum, by frozen waves, found no imaginary mode at its own wavevectors."]}, "run_times": {"this_property": ["Drawing of randomly displaced supercells: 3 s on 4 vCPUs (AMD EPYC).", "r²SCAN+U single point, 74 runs (spin-polarised): from 17 s (60 atoms, 12 k-points) to 2.0 min (100 atoms, 18 k-points) on 16 vCPUs, summing to 62 min.", "PBEsol+U single point, 4 runs (20 atoms, spin-polarised): from 12 s (32 k-points, light settings) to 28 s (60 k-points) on 4 vCPUs (AMD EPYC), summing to 74 s.", "PBEsol+U single point (20 atoms, 210 k-points, spin-polarised): 17 s on 16 vCPUs (AMD EPYC).", "PBEsol+U search for the lowest filling of the orbitals, 2 runs (20 atoms, 18 k-points, spin-polarised, light settings): 9 to 38 s each on 4 vCPUs (AMD EPYC).", "PBEsol+U relaxation (20 atoms, 60 k-points, spin-polarised, 5 steps): 19 s on 16 vCPUs (AMD EPYC).", "PBEsol+U single point with band energies, 2 runs (20 atoms, 210 k-points, spin-polarised): 22 s (bands at 33 k-points) and 46 s (bands at 196 k-points) on 16 vCPUs (AMD EPYC).", "PBEsol+U DFPT permittivity and Born charges with their ground state (20 atoms, 80 k-points, further k-points of its own for the field's response, spin-polarised): 58 s on 16 vCPUs (AMD EPYC).", "phono3py and FourPhonon, phonon Boltzmann transport with three-phonon scattering and randomly sampled four-phonon processes, after a fit of force constants to given forces (10 atoms, 1,089 three-phonon q-points): 4.6 min on 16 vCPUs (AMD EPYC).", "Together these used 19 vCPU-hours."]}}